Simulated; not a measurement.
{"formula": "Nb6FeNi", "space_group": "I4/mmm", "property": "electric field gradients and quadrupole couplings", "method": {"name": "r²SCAN", "program": "our DFT code", "known_error": "In our tests on 74 crystals, none a known magnet or with a U, 83 quadrupole couplings lay typically 10% from the measured ones, but small ones can be far off, and in four salts with nearly degenerate d orbitals Fe's Mössbauer splittings were mostly 1.6 to 3 times too large."}, "notes": ["The gradients are for atoms at rest. Vzz is the tensor's principal value of largest size. A coupling is the size of eQVzz/h, for the isotope's tabulated quadrupole moment Q (Stone, IAEA, INDC(NDS)-0833, 2021). A site's number counts its element's sites in the structure's order.", "The gradient at Ni is less sure than the known error says. In our repeats of gradients over 0.3 × 10²¹ V/m² that passed our other checks, our DFT code's and VASP's sizes differed by over a quarter at 17 of 48 sites of Ni and 12 of 44 of Ir, against 4% of all others.", "The gradients are those of the magnetic state, whose order, uneven filling of the orbitals or slight distortion can give a site a gradient or an asymmetry that the structure's symmetry forbids. Where it makes a site's atoms differ, the largest is given. An NQR line leaves out the hyperfine field of that order, which would split it.", "The remaining notes are on the crystal's structure and ground state.", "r²SCAN puts the magnetic metals Cr, Fe and Co too low in energy beside many of their compounds, so one that has been made can seem unstable, most of all where that element is among its competing phases.", "r²SCAN can give a metal moments that are too large, or that the real one lacks, and can choose the wrong order."], "caution": "Some of these results are doubtful; see the notes after them.", "structure": {"cell": {"a": 4.599, "c": 12.369}, "sites": [["Nb", "4e", 0, 0, 0.2479], ["Nb", "8g", 0, 0.5, 0.119], ["Fe", "2a", 0, 0, 0], ["Ni", "2b", 0, 0, 0.5]], "relaxed_in": "r²SCAN", "starting_structure": "a calculated one from the Alexandria database"}, "values": {"sites": {"Nb1": {"Vzz_1e21_V_per_m2": 4.54, "asymmetry": 0.0, "Vzz_axis": "along c (along its bonds to Fe and Ni)", "isotope": "93Nb", "quadrupole_coupling_size_MHz": 35.2, "highest_NQR_line_MHz": 5.86}, "Nb2": {"Vzz_1e21_V_per_m2": 4.12, "asymmetry": 0.13, "Vzz_axis": "along c (towards a neighbouring Nb)", "isotope": "93Nb", "quadrupole_coupling_size_MHz": 31.8, "highest_NQR_line_MHz": 5.3}, "Fe": {"Vzz_1e21_V_per_m2": -3.44, "asymmetry": 0.0}, "Ni": {"Vzz_1e21_V_per_m2": 0.4, "asymmetry": 0.0, "isotope": "61Ni", "quadrupole_coupling_size_MHz": 1.56, "highest_NQR_line_MHz": 0.779}}}, "ground_state": {"method": "r²SCAN", "program": "our DFT code", "energy_above_hull_meV_per_atom": 101, "magnetic_order": "antiferromagnetic"}, "notes_on_the_results": {"notes": ["By Löwdin's projections, Nb1's d orbitals hold 4.41 electrons, and dxy + dx²−y² − (dxz + dyz)/2 − dz² is 0.00, with z along the axis of Vzz; Nb2's d orbitals hold 4.38 electrons, and dxy + dx²−y² − (dxz + dyz)/2 − dz² is +0.01, with z along the axis of Vzz. These counts move charge from anions to cations, so they compare only between sites with like neighbours, and to about 0.03 electron. A positive imbalance makes Vzz more positive, but uneven p orbitals, which aren't counted, often outweigh it.", "At Fe and Ni, a coarser mesh of k-points may change the gradient by up to a quarter, or by 0.04 × 10²¹ V/m² where it is small.", "The remaining notes are on the crystal's structure and ground state.", "Another structure of this formula, one built by analogy with a form of V₆FeNi, in space group Pm-3, lies 45 meV per atom below the crystal."]}, "run_times": {"this_property": ["Our DFT code, r²SCAN single point with electric field gradients, 2 runs (16 atoms, spin-polarised): 19 s (324 k-points) and 66 s (726 k-points) on 16 vCPUs.", "Our DFT code, r²SCAN single point (16 atoms, 324 k-points, spin-polarised): 27 s on 16 vCPUs (Intel Xeon).", "Together these used 30 vCPU-minutes."]}}